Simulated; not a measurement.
{"conductor": "OsSi (CsCl type)", "space_group": "Pm-3m (221)", "shape": "a free-standing (100) film with both faces ending in Si", "atoms_in_the_bare_cut's_repeat": "OsSi2", "nominal_thickness_nm_at_r²SCAN's_lattice": 0.44, "series": ["The (100) films of OsSi (CsCl type) with both faces ending in Si"], "about": "The ballistic conductance counts the channels that are open along the current, with the atoms at rest. It's the most that this perfect periodic structure could pass, with ideal contacts, and isn't a resistivity: a real line conducts far less once it's longer than a mean free path, and roughness can scatter its surface's states most.", "method": "Plane-wave PAW DFT in VASP, in r²SCAN, PBEsol, RPBE and PBEsol+SOC, at 450 eV, with the datasets Si and Os, about 15 Å of vacuum and no dipole correction. The structure is r²SCAN's, and in PBEsol and RPBE it's scaled evenly to that method's own bulk volume, without being relaxed again. PBEsol+SOC adds spin–orbit coupling to PBEsol's converged potential, without further self-consistency. The self-consistent run, which gives the work function, has a Gaussian smearing of 0.06 eV, and k-points that span 60 Å or more. In its fixed potential we took the bands and their slopes at 496 k-points in r²SCAN, on a mesh that is 3 times as fine near the Fermi level. Our own script then continued each level linearly across its cell of that mesh, found the chemical potential at 300 K, and averaged the number of open channels over the electrons' energies. The bulk's values are calculated likewise, along the same direction. The nominal thickness is that of a layer that holds the conductor's atoms at the bulk's mean volume for an atom. The excess energy is at 0 K, over as much of the bulk crystal as its atoms make, with the rest as diamond Si. That is a lower bound, as the conductor may form a richer compound before it can stand beside that element. 1 fΩ m² is 10⁻¹⁵ Ω m², and one quantum is 77.5 µS.", "structure_found_by": "It's a flat cut through the crystal. It keeps r²SCAN's bulk lattice along its plane, in the shortest repeat. PBEsol relaxed all its atoms, both as cut and from a shaken start with no symmetry. The shaken one ended no lower, to within 4 meV, so r²SCAN then relaxed the other. Longer repeats and other packings weren't searched, so it needn't be the lowest form, and a real film might reconstruct or break up. r²SCAN's relaxation has 0.1 eV of smearing, and k-points that span 40 Å or more. With those it also tried a start with parallel moments. No moment of 0.1 μB stayed that lowers the cell by 3 meV, so the final runs start with no spin.", "tests": "Our sums gave free electrons' exact conductance within 1% in one, two and three dimensions, but they can miscount at a node or a small gap, usually upwards, unless the mesh there is very fine. Several metals' bulk conductances are within about 1% of those that a second code, our DFT code, gave by another method, and CoSi's and CuAl2's within 3%. A finer mesh moved most tested bulks' by at most about 1%. In seven films, of Cu, Ru, Mo, NiAl, MoP, CoSi and NbAs, a cutoff of 600 eV, 5 Å more vacuum, denser k-points or a finer mesh for the bands moved r²SCAN's conductance by at most 1.1%, its excess energy by 0.4% and its work function by 0.03 eV (0.7%). ", "lab_check": "The conductance hasn't been checked against measurements. The work functions missed our check, on 24 clean faces of ten elements, in films of 1.5 nm or more, against Derry, Kern and Worth's recommended values (as arXiv:1902.07811 quotes them). On average r²SCAN's were 0.28 eV (5.9%) off, PBEsol's 0.20 eV (4.2%) and RPBE's 0.41 eV (8.7%), mostly too low, where our mark was 5%. Their changes between faces were 38 to 43% off, against a mark of 35%, though about 89% had the right sign.", "results": {"r²SCAN": {"ballistic_conductance_along": {"[010]": {"in_quanta_of_2e2_over_h_per_nm_of_width": 4.56, "per_area_of_the_cross_section_per_fOhm_m2": 0.801, "the_bulk's_per_fOhm_m2": 0.434, "over_the_bulk's": 1.85, "quanta_with_the_chemical_potential_shifted_by_eV": {"-0.2": 4.64, "-0.1": 4.34, "+0.1": 4.83, "+0.2": 4.82}, "conductivity_over_the_bulk's_if_all_states_had_one_lifetime": 0.994}, "[011]": {"in_quanta_of_2e2_over_h_per_nm_of_width": 4.64, "per_area_of_the_cross_section_per_fOhm_m2": 0.815, "the_bulk's_per_fOhm_m2": 0.457, "over_the_bulk's": 1.78, "quanta_with_the_chemical_potential_shifted_by_eV": {"-0.2": 4.62, "-0.1": 4.36, "+0.1": 5.05, "+0.2": 4.97}, "conductivity_over_the_bulk's_if_all_states_had_one_lifetime": 0.994}}, "density_of_states_at_the_chemical_potential_per_eV_and_atom_of_the_conductor": 0.367, "the_bulk's_density_of_states": 0.127, "work_function_eV": 5.28, "excess_energy_eV_per_atom": 0.712, "excess_energy_per_nominal_surface_J_m2": 1.98}, "PBEsol": {"lengths_scaled_by": 0.9995, "ballistic_conductance_along": {"[010]": {"in_quanta_of_2e2_over_h_per_nm_of_width": 4.66, "per_area_of_the_cross_section_per_fOhm_m2": 0.82, "the_bulk's_per_fOhm_m2": 0.445, "over_the_bulk's": 1.84, "quanta_with_the_chemical_potential_shifted_by_eV": {"-0.2": 5.18, "-0.1": 4.4, "+0.1": 4.88, "+0.2": 4.95}, "conductivity_over_the_bulk's_if_all_states_had_one_lifetime": 0.977}, "[011]": {"in_quanta_of_2e2_over_h_per_nm_of_width": 4.82, "per_area_of_the_cross_section_per_fOhm_m2": 0.847, "the_bulk's_per_fOhm_m2": 0.47, "over_the_bulk's": 1.8, "quanta_with_the_chemical_potential_shifted_by_eV": {"-0.2": 5.18, "-0.1": 4.47, "+0.1": 5.2, "+0.2": 5.15}, "conductivity_over_the_bulk's_if_all_states_had_one_lifetime": 0.977}}, "density_of_states_at_the_chemical_potential_per_eV_and_atom_of_the_conductor": 0.403, "the_bulk's_density_of_states": 0.135, "work_function_eV": 5.17, "excess_energy_eV_per_atom": 0.671, "excess_energy_per_nominal_surface_J_m2": 1.87}, "RPBE": {"lengths_scaled_by": 1.0104, "ballistic_conductance_along": {"[010]": {"in_quanta_of_2e2_over_h_per_nm_of_width": 4.72, "per_area_of_the_cross_section_per_fOhm_m2": 0.82, "the_bulk's_per_fOhm_m2": 0.456, "over_the_bulk's": 1.8, "quanta_with_the_chemical_potential_shifted_by_eV": {"-0.2": 5.94, "-0.1": 4.84, "+0.1": 4.65, "+0.2": 4.43}, "conductivity_over_the_bulk's_if_all_states_had_one_lifetime": 0.932}, "[011]": {"in_quanta_of_2e2_over_h_per_nm_of_width": 4.98, "per_area_of_the_cross_section_per_fOhm_m2": 0.867, "the_bulk's_per_fOhm_m2": 0.481, "over_the_bulk's": 1.8, "quanta_with_the_chemical_potential_shifted_by_eV": {"-0.2": 6.14, "-0.1": 4.99, "+0.1": 4.9, "+0.2": 4.58}, "conductivity_over_the_bulk's_if_all_states_had_one_lifetime": 0.932}}, "density_of_states_at_the_chemical_potential_per_eV_and_atom_of_the_conductor": 0.474, "the_bulk's_density_of_states": 0.145, "work_function_eV": 5.08, "excess_energy_eV_per_atom": 0.584, "excess_energy_per_nominal_surface_J_m2": 1.59}, "PBEsol+SOC": {"lengths_scaled_by": 0.9995, "ballistic_conductance_along": {"[010]": {"in_quanta_of_2e2_over_h_per_nm_of_width": 4.32, "per_area_of_the_cross_section_per_fOhm_m2": 0.76, "the_bulk's_per_fOhm_m2": 0.355, "over_the_bulk's": 2.14, "quanta_with_the_chemical_potential_shifted_by_eV": {"-0.2": 5.45, "-0.1": 4.15, "+0.1": 4.55, "+0.2": 4.63}, "conductivity_over_the_bulk's_if_all_states_had_one_lifetime": 1.37}, "[011]": {"in_quanta_of_2e2_over_h_per_nm_of_width": 4.61, "per_area_of_the_cross_section_per_fOhm_m2": 0.811, "the_bulk's_per_fOhm_m2": 0.342, "over_the_bulk's": 2.37, "quanta_with_the_chemical_potential_shifted_by_eV": {"-0.2": 5.67, "-0.1": 4.37, "+0.1": 4.93, "+0.2": 4.82}, "conductivity_over_the_bulk's_if_all_states_had_one_lifetime": 1.37}}, "density_of_states_at_the_chemical_potential_per_eV_and_atom_of_the_conductor": 0.421, "the_bulk's_density_of_states": 0.122}}, "agreement_on_the_conductance_per_area": {"[010]": {"range_across_methods_as_percent_of_their_mean": 8, "it_is": "above the bulk's in every method"}, "[011]": {"range_across_methods_as_percent_of_their_mean": 7, "it_is": "above the bulk's in every method"}}, "inside_the_film": {"about": "In r²SCAN. The shares of the conductance along [010] weigh each state by its projections on the atoms' spheres, which favour d orbitals.", "layers": 3, "spacings_of_the_top_layers_in_the_bulk_and_here_A": [[1.47, 1.452], [1.47, 1.452]], "percent_of_the_conductance_by_layer_from_the_top": [["Si", 25.6], ["Os", 48.9], ["Si", 25.6]]}, "structure_in_r²SCAN": {"repeat_A": [[2.9396, 0.0, 0.0], [0.0, 2.9396, 0.0]], "currents'_directions": {"[010]": [1.0, 0.0, 0.0], "[011]": [0.707, 0.707, 0.0]}, "atoms_A": [["Si", 1.47, 1.47, 7.498], ["Os", 2.94, 2.94, 8.95], ["Si", 1.47, 1.47, 10.402]]}, "run_times": ["r²SCAN relaxation of a bulk crystal, in VASP, 4 runs (2 atoms): 11 to 31 s each on 16 vCPUs (AMD EPYC, Intel Xeon).", "r²SCAN bands of a bulk crystal, in VASP (2 atoms): 184 s on 16 vCPUs (Intel Xeon).", "PBEsol relaxation of a bulk crystal, in VASP, 4 runs (2 atoms): 5 to 12 s each on 16 vCPUs (AMD EPYC, Intel Xeon).", "PBEsol bands of a bulk crystal, in VASP (2 atoms): 75 s on 16 vCPUs (AMD EPYC).", "RPBE relaxation of a bulk crystal, in VASP, 4 runs (2 atoms): 6 to 12 s each on 16 vCPUs (AMD EPYC, Intel Xeon).", "RPBE bands of a bulk crystal, in VASP (2 atoms): 102 s on 16 vCPUs (AMD EPYC).", "PBEsol bands with spin–orbit coupling of a bulk crystal, in VASP (2 atoms): 356 s on 16 vCPUs (AMD EPYC).", "PBEsol relaxation of a film, in VASP, 2 runs (3 atoms): 15 to 47 s each on 16 vCPUs (AMD EPYC).", "r²SCAN relaxation of a film, in VASP (3 atoms): 44 s on 16 vCPUs (AMD EPYC).", "r²SCAN single point of a film, in VASP (3 atoms): 106 s on 16 vCPUs (AMD EPYC).", "r²SCAN bands of a film, in VASP (3 atoms): 179 s on 16 vCPUs (AMD EPYC).", "r²SCAN single point of a bulk crystal, in VASP, 2 runs (2 atoms): 27 to 41 s each on 16 vCPUs (AMD EPYC).", "PBEsol bands of a film, in VASP (3 atoms): 88 s on 16 vCPUs (AMD EPYC).", "PBEsol single point of a bulk crystal, in VASP, 2 runs (2 atoms): 9 to 25 s each on 16 vCPUs (Intel Xeon).", "RPBE bands of a film, in VASP (3 atoms): 116 s on 16 vCPUs (AMD EPYC).", "RPBE single point of a bulk crystal, in VASP, 2 runs (2 atoms): 9 to 28 s each on 16 vCPUs (AMD EPYC).", "PBEsol bands with spin–orbit coupling of a film, in VASP (3 atoms): 288 s on 16 vCPUs (AMD EPYC)."]}